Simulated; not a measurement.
{"material": "amorphous W₇₁Ni₂₂Pt₇", "family": "amorphous metals", "design": {"base": "W", "second": "Ni", "second_percent": 22, "third": "Pt", "third_percent": 7, "fourth": null, "fourth_percent": 0}, "nominal_atomic_percent": {"Ni": 22.0, "Pt": 7.0, "W": 71.0}, "method": "One cell of this glass, which learned potentials quenched from the melt and DFT then relaxed. One cell's values scatter about the glass's. So fast a quench leaves more disorder than a real glass has, and the composition may really crystallise or unmix. VASP then calculated the cells in r²SCAN at one k-point, without spin. A cell counts as relaxed if no force is over 0.15 eV/Å. For the moduli, our DFT code relaxed the atoms of this cell further, to a tolerance of 0.01 eV/Å, in r²SCAN at one k-point, at VASP's volume and with spin treated as in VASP. No atom moved by more than 0.05 Å. Our DFT code then relaxed the atoms again under each of six strains, at ±1%. A cell gives no moduli if an atom then moves by over 0.15 Å. One k-point is coarse for a metal, so a finer mesh could move the moduli either way. The moduli are Voigt's averages, an upper bound. Neighbours are counted within the mean of their solid-angle shells, and their means are over the atoms. The mean bond length averages each kind of bond's median. The formation energy is from the elements' crystals and molecules, whose runs had their own cutoff and k-meshes, with no correction.", "check_against_measurements": {"summary": "Against measurements on amorphous metals, this method's mean error, and its root-mean-square error in a change, were: density 3% high and 9% (31 cases); Young's modulus 9% low and 17% (58 cases, and 2 with no value). Over amorphous materials of all sorts, they were 1% high and 2% for 50 bond lengths, and 1% high and 13% for 53 coordination numbers. No formation energy or thermal conductivity was compared. Magnetisations were compared almost only for alloys rich in Fe, Co and Ni. The spins start parallel, so a dilute alloy can keep a moment here and really be no ferromagnet, as Co₄₅Y₅₅ did, with 0.12 T. Moduli for which DFT relaxed the atoms under strain, as here, weren't compared with measurements. In those that were, a learned potential proposed how the atoms shift, which relaxes them less fully, and so gives stiffer values. So this record's method is probably further below measured moduli, on average, than that comparison shows.", "properties": {"density": {"bar": "missed, with an error in a change of 9%, against a bar of 5.5% and 80% for predicting no change", "least_change_taken_as_resolved": "10%"}, "Young's modulus": {"bar": "unchecked", "least_change_taken_as_resolved": "22%"}}}, "atoms_in_the_cell": {"Ni": 22, "Pt": 7, "W": 71}, "density_g_per_cm3": 17.424, "youngs_modulus_gpa": 166.466, "mean_coordination": 12.6, "mean_bond_length_angstrom": 2.784, "formation_energy_ev_per_atom": 0.251, "bulk_modulus_gpa": 277.955, "shear_modulus_gpa": 59.444, "failures": [], "structure_from_the_learned_potential": {"cubic_cell_side_angstrom": 11.441, "positions_angstrom": {"Ni": [[3.889, 10.922, 7.448], [9.886, 11.077, 0.354], [2.946, 11.263, 0.757], [8.464, 5.098, 7.842], [2.203, 0.934, 8.262], [8.863, 6.438, 3.809], [3.269, 9.944, 9.989], [6.941, 6.071, 2.493], [0.636, 1.404, 3.715], [7.774, 2.353, 5.278], [6.844, 5.637, 9.701], [0.626, 3.85, 4.674], [5.266, 9.346, 6.13], [10.515, 7.935, 2.374], [10.15, 9.434, 7.192], [3.068, 7.042, 10.558], [3.839, 0.872, 10.051], [0.921, 5.244, 9.47], [3.809, 4.558, 6.569], [7.555, 0.742, 10.67], [4.787, 10.716, 2.34], [7.189, 4.366, 0.662]], "Pt": [[0.304, 7.847, 5.933], [6.182, 1.356, 3.332], [7.625, 11.303, 1.64], [8.182, 8.648, 2.268], [10.525, 3.345, 2.752], [7.995, 3.304, 9.887], [4.171, 1.976, 6.793]], "W": [[4.305, 11.33, 4.823], [3.207, 8.749, 1.04], [0.438, 1.215, 1.224], [1.245, 8.332, 3.361], [7.594, 6.933, 0.227], [7.659, 3.802, 3.073], [9.499, 5.551, 1.579], [1.483, 3.21, 7.073], [6.845, 10.299, 4.081], [4.794, 5.623, 3.776], [2.882, 6.328, 2.126], [2.742, 2.261, 0.301], [0.001, 5.924, 3.491], [6.421, 0.475, 6.452], [9.556, 8.805, 4.567], [5.535, 7.969, 10.255], [4.771, 3.707, 2.014], [2.653, 9.18, 5.752], [8.468, 2.142, 7.567], [6.972, 5.239, 5.514], [3.406, 3.339, 8.9], [4.418, 5.711, 8.938], [11.073, 0.552, 7.808], [1.191, 8.324, 10.075], [10.036, 1.461, 10.117], [9.432, 4.356, 5.088], [6.172, 3.843, 7.714], [1.648, 3.913, 2.307], [10.477, 3.615, 8.478], [2.221, 6.113, 4.885], [6.756, 7.732, 4.549], [3.362, 1.512, 2.788], [2.06, 6.59, 7.637], [5.095, 5.927, 0.474], [10.834, 7.184, 8.531], [8.826, 2.363, 0.877], [2.123, 10.701, 3.157], [3.813, 8.427, 8.183], [8.376, 8.027, 8.984], [11.342, 5.252, 6.606], [4.105, 8.561, 3.794], [9.969, 8.093, 0.044], [7.694, 9.32, 6.562], [5.44, 3.22, 4.881], [1.349, 9.831, 7.876], [1.986, 0.755, 5.783], [5.345, 3.532, 10.588], [6.023, 10.044, 8.666], [1.025, 2.526, 9.77], [2.888, 3.243, 4.604], [5.943, 1.39, 8.887], [10.533, 9.858, 9.644], [1.148, 11.364, 10.397], [9.035, 1.338, 3.374], [11.277, 3.867, 0.179], [0.123, 10.518, 5.242], [5.492, 1.477, 0.782], [6.433, 7.149, 7.571], [8.478, 11.062, 8.472], [9.06, 11.415, 5.682], [5.662, 8.293, 1.753], [0.679, 6.628, 0.726], [0.671, 9.677, 0.986], [10.433, 10.623, 2.815], [9.538, 5.508, 10.323], [9.12, 6.949, 6.349], [4.427, 6.894, 6.065], [7.831, 9.636, 11.053], [5.328, 10.486, 11.275], [2.7, 4.722, 11.216], [10.709, 2.117, 5.798]]}}, "structure_relaxed_by_dft": {"cubic_cell_side_angstrom": 11.44, "positions_angstrom": {"Ni": [[3.934, 10.93, 7.48], [9.791, 11.117, 0.389], [2.959, 11.222, 0.745], [8.433, 5.057, 7.807], [2.202, 0.921, 8.267], [8.831, 6.381, 3.787], [3.21, 9.932, 9.984], [6.887, 6.091, 2.489], [0.774, 1.483, 3.717], [7.784, 2.357, 5.242], [6.888, 5.652, 9.683], [0.627, 3.875, 4.663], [5.309, 9.374, 6.149], [10.565, 7.933, 2.357], [10.161, 9.494, 7.202], [3.104, 7.044, 10.492], [3.828, 0.849, 10.033], [0.751, 5.295, 9.571], [3.819, 4.538, 6.584], [7.539, 0.749, 10.685], [4.81, 10.729, 2.313], [7.152, 4.371, 0.712]], "Pt": [[0.336, 7.864, 5.958], [6.173, 1.391, 3.3], [7.458, 11.207, 1.603], [8.235, 8.63, 2.295], [10.458, 3.3, 2.834], [7.991, 3.341, 9.883], [4.136, 1.973, 6.752]], "W": [[4.33, 11.29, 4.785], [3.192, 8.67, 1.036], [0.464, 1.156, 1.255], [1.287, 8.343, 3.385], [7.605, 6.892, 0.228], [7.691, 3.845, 3.11], [9.527, 5.545, 1.562], [1.481, 3.109, 6.999], [6.862, 10.326, 4.09], [4.81, 5.622, 3.857], [2.835, 6.257, 2.278], [2.699, 2.242, 0.281], [11.404, 5.948, 3.56], [6.42, 0.482, 6.424], [9.596, 8.787, 4.577], [5.568, 7.904, 10.214], [4.758, 3.787, 2.002], [2.713, 9.196, 5.771], [8.444, 2.153, 7.536], [6.96, 5.23, 5.479], [3.375, 3.294, 8.881], [4.436, 5.645, 8.968], [11.069, 0.578, 7.78], [1.196, 8.313, 10.09], [10.007, 1.483, 10.122], [9.458, 4.338, 5.287], [6.172, 3.858, 7.731], [1.547, 3.871, 2.244], [10.461, 3.587, 8.413], [2.205, 6.097, 4.965], [6.776, 7.752, 4.567], [3.364, 1.546, 2.743], [2.108, 6.619, 7.749], [5.095, 5.923, 0.454], [10.874, 7.291, 8.496], [8.746, 2.384, 0.902], [2.165, 10.699, 3.127], [3.879, 8.44, 8.185], [8.402, 8.023, 8.971], [11.431, 5.26, 6.675], [4.151, 8.535, 3.792], [9.955, 8.082, 0.007], [7.719, 9.303, 6.576], [5.439, 3.181, 4.886], [1.301, 9.825, 7.861], [2.014, 0.621, 5.812], [5.305, 3.53, 10.606], [6.081, 10.034, 8.647], [0.973, 2.558, 9.758], [2.93, 3.4, 4.478], [5.945, 1.402, 8.839], [10.548, 9.897, 9.663], [1.161, 11.396, 10.412], [8.933, 1.255, 3.294], [11.183, 3.836, 0.209], [0.123, 10.475, 5.203], [5.388, 1.434, 0.775], [6.474, 7.108, 7.561], [8.485, 11.076, 8.479], [9.055, 11.427, 5.685], [5.718, 8.398, 1.645], [0.724, 6.614, 0.754], [0.618, 9.657, 0.955], [10.482, 10.614, 2.796], [9.566, 5.567, 10.267], [9.182, 6.94, 6.342], [4.424, 6.906, 6.098], [7.809, 9.631, 11.04], [5.292, 10.488, 11.191], [2.666, 4.77, 11.204], [10.757, 2.077, 5.713]]}}, "run_times": ["tight r²SCAN relaxation in our DFT code, 5 runs (100 atoms): 43 to 119 s each on 16 vCPUs (AMD EPYC, Intel Xeon).", "r²SCAN relaxations in our DFT code at a strain of each sign, 25 runs (100 atoms): 80 to 263 s each on 16 vCPUs (AMD EPYC, Intel Xeon)."]}